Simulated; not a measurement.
{"material": "amorphous Nb₀.₆Sc₀.₄O₂.₁ on GaN", "family": "amorphous insulators on GaN and silicon carbide", "design": {"channel": "GaN", "host": "Nb", "guest": "Sc", "share": 0.4, "nitrogen": 0}, "what": "one periodic stack of amorphous Nb₀.₆Sc₀.₄O₂.₁ and GaN(0001), with two interfaces", "formula": "Ga120Nb20Sc14H18N120O80", "method": "Quenched from the melt with the learned potential PET-MAD, and partly relaxed in r²SCAN with the channel's inner planes held. The barriers use this stack's line-up, HSE06 edges for the channel, and dielectric-dependent PBE0 edges for the vibrating glass. The channel is two mirrored halves, whose backs are capped with hydrogen and face each other across a gap.", "check_against_measurements": {"summary": "Barriers for holes were compared with 18 photoemission values from three groups, mostly of simple oxides on GaN. A change of insulator within one group's values was 0.63 eV off, against 1.03 eV for predicting no change, but among the metal oxides alone it was hardly better than predicting no change. Barriers for electrons failed the same check (1.6 eV off, no better than no change), and oxynitrides, the interface's own dipole and the other properties are unchecked.", "properties": {"barrier for holes": {"bar": "missed, with an error in a change of 0.63 eV, where 0.5 was allowed and predicting no change gives 1.03", "least_change_taken_as_resolved": "0.65 eV"}}, "failed": {"barrier for electrons": "an error in a change of 1.63 eV, against a bar of 0.50 and 1.60 for predicting no change"}}, "known_limit": "Against 12 measured cases on GaN and SiC, ten of this method's conduction edges were within about 0.8 eV, as often high as low. MgO's was about 3 eV too low, and that of an oxide of Al and Ti 1.5 eV too high. So a change in the barrier for electrons between insulators was no better than predicting none.", "caveats": ["By our own rule, a cell is partly crystallised if its cations' strongest Bragg peak is over half a perfect crystal's. Glassy ones have 0.15 to 0.4 of it, and some lie between.", "The hybrid's gaps of these glasses can miss those of real films by about 2 eV either way. Silica's is 9.9 eV against a measured 8.9 (Afanas'ev and Stesmans, 2000), and MgO's barriers on GaN are 2.3 eV for holes and 0.1 for electrons, against a measured 1.2 and 2.8 (Supardan and colleagues, 2019)."], "quench_ps": 13.8, "partly_crystallised": false, "strongest_bragg_peak_of_the_cations": 0.248, "barriers_ev": {"electrons": 0.587, "holes": 1.558}, "r2scan_gap_at_one_k_point_ev": 2.21, "largest_force_left_ev_angstrom": 0.083, "structure_from_learned_potential": {"lattice_angstrom": [[9.567, 5.524, 0.0], [-9.567, 5.524, 0.0], [0.0, 0.0, 47.587]], "sites_fractional": [["Ga", 0.999, 0.5048, 0.5865], ["Ga", 0.1663, 0.8431, 0.5914], ["Ga", 0.9982, 0.0027, 0.5899], ["Ga", 0.165, 0.338, 0.5876], ["Ga", 0.3347, 0.6714, 0.59], ["Ga", 0.3347, 0.1723, 0.5897], ["Ga", 0.4996, 0.5041, 0.5905], ["Ga", 0.6654, 0.8413, 0.5906], ["Ga", 0.5003, 0.0046, 0.5896], ["Ga", 0.665, 0.336, 0.5896], ["Ga", 0.8289, 0.667, 0.5915], ["Ga", 0.8365, 0.176, 0.5884], ["N", 0.1683, 0.6761, 0.5772], ["N", 0.3344, 0.0053, 0.5765], ["N", 0.1648, 0.1686, 0.5764], ["N", 0.3333, 0.5038, 0.576], ["N", 0.501, 0.8397, 0.576], ["N", 0.5002, 0.3378, 0.5759], ["N", 0.6644, 0.6738, 0.5773], ["N", 0.8331, 0.0053, 0.5764], ["N", 0.6673, 0.1706, 0.5763], ["N", 0.8301, 0.5022, 0.5758], ["N", 0.9959, 0.8346, 0.5773], ["N", 0.0009, 0.3379, 0.5741], ["Ga", 0.1679, 0.669, 0.5355], ["Ga", 0.3334, 0.0004, 0.5354], ["Ga", 0.1664, 0.1665, 0.5351], ["Ga", 0.3341, 0.5009, 0.5351], ["Ga", 0.5007, 0.8343, 0.5352], ["Ga", 0.5, 0.3339, 0.5352], ["Ga", 0.6664, 0.6677, 0.5359], ["Ga", 0.8331, 0.0002, 0.5353], ["Ga", 0.6666, 0.1672, 0.5351], ["Ga", 0.8321, 0.5002, 0.535], ["Ga", 0.9992, 0.8329, 0.5358], ["Ga", 0.0, 0.3334, 0.5339], ["N", 0.0, 0.5, 0.5216], ["N", 0.1667, 0.8333, 0.5216], ["N", 0.0, 0.0, 0.5216], ["N", 0.1667, 0.3333, 0.5216], ["N", 0.3333, 0.6667, 0.5216], ["N", 0.3333, 0.1667, 0.5216], ["N", 0.5, 0.5, 0.5216], ["N", 0.6667, 0.8333, 0.5216], ["N", 0.5, 0.0, 0.5216], ["N", 0.6667, 0.3333, 0.5216], ["N", 0.8333, 0.6667, 0.5216], ["N", 0.8333, 0.1667, 0.5216], ["Ga", 0.0, 0.5, 0.4805], ["Ga", 0.1667, 0.8333, 0.4805], ["Ga", 0.0, 0.0, 0.4805], ["Ga", 0.1667, 0.3333, 0.4805], ["Ga", 0.3333, 0.6667, 0.4805], ["Ga", 0.3333, 0.1667, 0.4805], ["Ga", 0.5, 0.5, 0.4805], ["Ga", 0.6667, 0.8333, 0.4805], ["Ga", 0.5, 0.0, 0.4805], ["Ga", 0.6667, 0.3333, 0.4805], ["Ga", 0.8333, 0.6667, 0.4805], ["Ga", 0.8333, 0.1667, 0.4805], ["N", 0.1667, 0.6667, 0.467], ["N", 0.3333, 1.0, 0.467], ["N", 0.1667, 0.1667, 0.467], ["N", 0.3333, 0.5, 0.467], ["N", 0.5, 0.8333, 0.467], ["N", 0.5, 0.3333, 0.467], ["N", 0.6667, 0.6667, 0.467], ["N", 0.8333, 1.0, 0.467], ["N", 0.6667, 0.1667, 0.467], ["N", 0.8333, 0.5, 0.467], ["N", 0.0, 0.8333, 0.467], ["N", 1.0, 0.3333, 0.467], ["Ga", 0.1667, 0.6667, 0.4259], ["Ga", 0.3333, 1.0, 0.4259], ["Ga", 0.1667, 0.1667, 0.4259], ["Ga", 0.3333, 0.5, 0.4259], ["Ga", 0.5, 0.8333, 0.4259], ["Ga", 0.5, 0.3333, 0.4259], ["Ga", 0.6667, 0.6667, 0.4259], ["Ga", 0.8333, 1.0, 0.4259], ["Ga", 0.6667, 0.1667, 0.4259], ["Ga", 0.8333, 0.5, 0.4259], ["Ga", 0.0, 0.8333, 0.4259], ["Ga", 1.0, 0.3333, 0.4259], ["N", 0.0, 0.5, 0.4124], ["N", 0.1667, 0.8333, 0.4124], ["N", 0.0, 0.0, 0.4124], ["N", 0.1667, 0.3333, 0.4124], ["N", 0.3333, 0.6667, 0.4124], ["N", 0.3333, 0.1667, 0.4124], ["N", 0.5, 0.5, 0.4124], ["N", 0.6667, 0.8333, 0.4124], ["N", 0.5, 0.0, 0.4124], ["N", 0.6667, 0.3333, 0.4124], ["N", 0.8333, 0.6667, 0.4124], ["N", 0.8333, 0.1667, 0.4124], ["Ga", 0.0, 0.5, 0.3713], ["Ga", 0.1667, 0.8333, 0.3713], ["Ga", 0.0, 0.0, 0.3713], ["Ga", 0.1667, 0.3333, 0.3713], ["Ga", 0.3333, 0.6667, 0.3713], ["Ga", 0.3333, 0.1667, 0.3713], ["Ga", 0.5, 0.5, 0.3713], ["Ga", 0.6667, 0.8333, 0.3713], ["Ga", 0.5, 0.0, 0.3713], ["Ga", 0.6667, 0.3333, 0.3713], ["Ga", 0.8333, 0.6667, 0.3713], ["Ga", 0.8333, 0.1667, 0.3713], ["N", 0.1667, 0.6667, 0.3578], ["N", 0.3333, 1.0, 0.3578], ["N", 0.1667, 0.1667, 0.3578], ["N", 0.3333, 0.5, 0.3578], ["N", 0.5, 0.8333, 0.3578], ["N", 0.5, 0.3333, 0.3578], ["N", 0.6667, 0.6667, 0.3578], ["N", 0.8333, 1.0, 0.3578], ["N", 0.6667, 0.1667, 0.3578], ["N", 0.8333, 0.5, 0.3578], ["N", 0.0, 0.8333, 0.3578], ["N", 1.0, 0.3333, 0.3578], ["H", 0.3333, 1.0, 0.3364], ["H", 0.1667, 0.1667, 0.3364], ["H", 0.3333, 0.5, 0.3364], ["H", 0.5, 0.8333, 0.3364], ["H", 0.6667, 0.6667, 0.3364], ["H", 0.6667, 0.1667, 0.3364], ["H", 0.8333, 0.5, 0.3364], ["H", 0.0, 0.8333, 0.3364], ["H", 1.0, 0.3333, 0.3364], ["Ga", 0.0045, 0.4989, 0.0003], ["Ga", 0.1655, 0.8322, 0.0023], ["Ga", 0.995, 0.9959, 0.9997], ["Ga", 0.1641, 0.3322, 0.0008], ["Ga", 0.3353, 0.6725, 0.0006], ["Ga", 0.3256, 0.1576, 0.0001], ["Ga", 0.4962, 0.4949, 0.9983], ["Ga", 0.6643, 0.8302, 0.002], ["Ga", 0.5082, 0.0029, 0.0006], ["Ga", 0.6639, 0.3331, 0.997], ["Ga", 0.8271, 0.6636, 0.9975], ["Ga", 0.8369, 0.1739, 0.9978], ["N", 0.166, 0.6664, 0.0145], ["N", 0.3368, 0.998, 0.0135], ["N", 0.1615, 0.163, 0.0137], ["N", 0.3327, 0.5015, 0.0125], ["N", 0.5017, 0.8352, 0.0151], ["N", 0.4958, 0.3267, 0.0125], ["N", 0.6622, 0.6604, 0.0136], ["N", 0.8322, 0.0036, 0.0124], ["N", 0.6719, 0.1742, 0.0131], ["N", 0.8336, 0.4991, 0.0109], ["N", 0.9939, 0.8288, 0.0134], ["N", 0.0003, 0.333, 0.0144], ["Ga", 0.1666, 0.6663, 0.055], ["Ga", 0.3345, 0.0002, 0.0546], ["Ga", 0.1659, 0.166, 0.0546], ["Ga", 0.3339, 0.5005, 0.054], ["Ga", 0.5002, 0.8337, 0.0552], ["Ga", 0.5001, 0.3325, 0.0537], ["Ga", 0.6661, 0.6651, 0.0543], ["Ga", 0.8337, 0.0016, 0.054], ["Ga", 0.6683, 0.1687, 0.054], ["Ga", 0.833, 0.4999, 0.0533], ["Ga", 0.9982, 0.8323, 0.0543], ["Ga", 0.9997, 0.3329, 0.0548], ["N", 0.0, 0.5, 0.068], ["N", 0.1667, 0.8333, 0.068], ["N", 0.0, 0.0, 0.068], ["N", 0.1667, 0.3333, 0.068], ["N", 0.3333, 0.6667, 0.068], ["N", 0.3333, 0.1667, 0.068], ["N", 0.5, 0.5, 0.068], ["N", 0.6667, 0.8333, 0.068], ["N", 0.5, 0.0, 0.068], ["N", 0.6667, 0.3333, 0.068], ["N", 0.8333, 0.6667, 0.068], ["N", 0.8333, 0.1667, 0.068], ["Ga", 0.0, 0.5, 0.1092], ["Ga", 0.1667, 0.8333, 0.1092], ["Ga", 0.0, 0.0, 0.1092], ["Ga", 0.1667, 0.3333, 0.1092], ["Ga", 0.3333, 0.6667, 0.1092], ["Ga", 0.3333, 0.1667, 0.1092], ["Ga", 0.5, 0.5, 0.1092], ["Ga", 0.6667, 0.8333, 0.1092], ["Ga", 0.5, 0.0, 0.1092], ["Ga", 0.6667, 0.3333, 0.1092], ["Ga", 0.8333, 0.6667, 0.1092], ["Ga", 0.8333, 0.1667, 0.1092], ["N", 0.1667, 0.6667, 0.1226], ["N", 0.3333, 1.0, 0.1226], ["N", 0.1667, 0.1667, 0.1226], ["N", 0.3333, 0.5, 0.1226], ["N", 0.5, 0.8333, 0.1226], ["N", 0.5, 0.3333, 0.1226], ["N", 0.6667, 0.6667, 0.1226], ["N", 0.8333, 1.0, 0.1226], ["N", 0.6667, 0.1667, 0.1226], ["N", 0.8333, 0.5, 0.1226], ["N", 0.0, 0.8333, 0.1226], ["N", 1.0, 0.3333, 0.1226], ["Ga", 0.1667, 0.6667, 0.1637], ["Ga", 0.3333, 1.0, 0.1637], ["Ga", 0.1667, 0.1667, 0.1637], ["Ga", 0.3333, 0.5, 0.1637], ["Ga", 0.5, 0.8333, 0.1637], ["Ga", 0.5, 0.3333, 0.1637], ["Ga", 0.6667, 0.6667, 0.1637], ["Ga", 0.8333, 1.0, 0.1637], ["Ga", 0.6667, 0.1667, 0.1637], ["Ga", 0.8333, 0.5, 0.1637], ["Ga", 0.0, 0.8333, 0.1637], ["Ga", 1.0, 0.3333, 0.1637], ["N", 0.0, 0.5, 0.1772], ["N", 0.1667, 0.8333, 0.1772], ["N", 0.0, 0.0, 0.1772], ["N", 0.1667, 0.3333, 0.1772], ["N", 0.3333, 0.6667, 0.1772], ["N", 0.3333, 0.1667, 0.1772], ["N", 0.5, 0.5, 0.1772], ["N", 0.6667, 0.8333, 0.1772], ["N", 0.5, 0.0, 0.1772], ["N", 0.6667, 0.3333, 0.1772], ["N", 0.8333, 0.6667, 0.1772], ["N", 0.8333, 0.1667, 0.1772], ["Ga", 0.0, 0.5, 0.2183], ["Ga", 0.1667, 0.8333, 0.2183], ["Ga", 0.0, 0.0, 0.2183], ["Ga", 0.1667, 0.3333, 0.2183], ["Ga", 0.3333, 0.6667, 0.2183], ["Ga", 0.3333, 0.1667, 0.2183], ["Ga", 0.5, 0.5, 0.2183], ["Ga", 0.6667, 0.8333, 0.2183], ["Ga", 0.5, 0.0, 0.2183], ["Ga", 0.6667, 0.3333, 0.2183], ["Ga", 0.8333, 0.6667, 0.2183], ["Ga", 0.8333, 0.1667, 0.2183], ["N", 0.1667, 0.6667, 0.2318], ["N", 0.3333, 1.0, 0.2318], ["N", 0.1667, 0.1667, 0.2318], ["N", 0.3333, 0.5, 0.2318], ["N", 0.5, 0.8333, 0.2318], ["N", 0.5, 0.3333, 0.2318], ["N", 0.6667, 0.6667, 0.2318], ["N", 0.8333, 1.0, 0.2318], ["N", 0.6667, 0.1667, 0.2318], ["N", 0.8333, 0.5, 0.2318], ["N", 0.0, 0.8333, 0.2318], ["N", 1.0, 0.3333, 0.2318], ["H", 0.3333, 1.0, 0.2532], ["H", 0.1667, 0.1667, 0.2532], ["H", 0.3333, 0.5, 0.2532], ["H", 0.5, 0.8333, 0.2532], ["H", 0.6667, 0.6667, 0.2532], ["H", 0.6667, 0.1667, 0.2532], ["H", 0.8333, 0.5, 0.2532], ["H", 0.0, 0.8333, 0.2532], ["H", 1.0, 0.3333, 0.2532], ["O", 0.3697, 0.6893, 0.6272], ["O", 0.8877, 0.8152, 0.7322], ["O", 0.82, 0.9442, 0.6849], ["O", 0.9744, 0.0073, 0.6295], ["O", 0.643, 0.1513, 0.8467], ["O", 0.6411, 0.2405, 0.8938], ["Sc", 0.6559, 0.4971, 0.652], ["Nb", 0.6559, 0.495, 0.9312], ["O", 0.8615, 0.1971, 0.6278], ["Sc", 0.312, 0.3389, 0.6499], ["O", 0.6834, 0.9152, 0.7328], ["O", 0.7831, 0.6467, 0.959], ["Nb", 0.0426, 0.365, 0.9342], ["O", 0.1977, 0.2178, 0.786], ["O", 0.6546, 0.8159, 0.9637], ["O", 0.5109, 0.0155, 0.6293], ["O", 0.106, 0.3717, 0.826], ["Nb", 0.7819, 0.8303, 0.9326], ["O", 0.1667, 0.6357, 0.8572], ["Sc", 0.8302, 0.3548, 0.7591], ["O", 0.664, 0.0732, 0.6763], ["O", 0.9307, 0.1066, 0.8038], ["O", 0.9413, 0.2099, 0.6754], ["Nb", 0.8065, 0.2792, 0.8722], ["O", 0.9517, 0.8885, 0.9108], ["Nb", 0.8255, 0.4878, 0.7045], ["O", 0.2061, 0.1, 0.9122], ["O", 0.8665, 0.2272, 0.9594], ["O", 0.6778, 0.8911, 0.6307], ["O", 0.501, 0.0048, 0.9128], ["Nb", 0.1452, 0.2025, 0.7479], ["O", 0.4786, 0.4492, 0.9607], ["O", 0.2929, 0.7785, 0.6773], ["O", 0.3508, 0.7263, 0.9636], ["O", 0.4678, 0.8828, 0.859], ["O", 0.1113, 0.8944, 0.6883], ["O", 0.1325, 0.8117, 0.9118], ["O", 0.6669, 0.142, 0.7483], ["O", 0.9989, 0.4768, 0.6242], ["O", 0.1669, 0.0548, 0.735], ["Sc", 0.9913, 0.6293, 0.8841], ["Nb", 0.4059, 0.5357, 0.7081], ["O", 0.4069, 0.0944, 0.6738], ["O", 0.8758, 0.2626, 0.9087], ["O", 0.6841, 0.346, 0.6803], ["Sc", 0.5198, 0.8589, 0.9392], ["O", 0.0782, 0.5241, 0.912], ["Nb", 0.3439, 0.7025, 0.8721], ["O", 0.5107, 0.7099, 0.6866], ["O", 0.7634, 0.4722, 0.7407], ["O", 0.3027, 0.3038, 0.8446], ["O", 0.4461, 0.432, 0.6834], ["O", 0.2046, 0.48, 0.6764], ["Nb", 0.1667, 0.6203, 0.6939], ["Sc", 0.8158, 0.1321, 0.7113], ["O", 0.5682, 0.0269, 0.9637], ["Sc", 0.1864, 0.6925, 0.9391], ["Nb", 0.2204, 0.0263, 0.6585], ["O", 0.2671, 0.1174, 0.9627], ["Nb", 0.8446, 0.0289, 0.65], ["O", 0.9037, 0.4518, 0.8548], ["O", 0.5495, 0.6042, 0.732], ["O", 0.3247, 0.0381, 0.8676], ["O", 0.7949, 0.6292, 0.6283], ["O", 0.0634, 0.0618, 0.8464], ["O", 0.0349, 0.6573, 0.7169], ["Nb", 0.4912, 0.055, 0.8756], ["O", 0.6619, 0.3381, 0.9563], ["Sc", 0.3061, 0.292, 0.9399], ["O", 0.8225, 0.2883, 0.8003], ["O", 0.9837, 0.4996, 0.6756], ["O", 0.2658, 0.3674, 0.7305], ["O", 0.6341, 0.9661, 0.7977], ["O", 0.321, 0.1816, 0.6282], ["O", 0.0033, 0.7676, 0.8597], ["O", 0.656, 0.6604, 0.9156], ["O", 0.1537, 0.8301, 0.9637], ["Nb", 0.1377, 0.2183, 0.8243], ["O", 0.1931, 0.3552, 0.9108], ["O", 0.7612, 0.6099, 0.6903], ["O", 0.4096, 0.5833, 0.8657], ["O", 0.9682, 0.1637, 0.7404], ["O", 0.1728, 0.8967, 0.6287], ["Sc", 0.4771, 0.8203, 0.654], ["O", 0.0601, 0.5069, 0.9627], ["Nb", 0.1184, 0.9506, 0.9371], ["Sc", 0.1054, 0.9527, 0.8741], ["O", 0.475, 0.3807, 0.9098], ["O", 0.871, 0.169, 0.8545], ["O", 0.3981, 0.8512, 0.7551], ["O", 0.1543, 0.3192, 0.9618], ["O", 0.4903, 0.4776, 0.6288], ["Nb", 0.1957, 0.6839, 0.764], ["O", 0.1364, 0.8151, 0.761], ["O", 0.2437, 0.6773, 0.7999], ["O", 0.1817, 0.1598, 0.6715], ["O", 0.8713, 0.3365, 0.7192], ["O", 0.0225, 0.5174, 0.7737], ["Sc", 0.065, 0.5176, 0.8203], ["O", 0.7104, 0.9305, 0.9166], ["O", 0.1572, 0.3469, 0.6275], ["O", 0.3525, 0.7275, 0.9104], ["O", 0.9676, 0.9515, 0.9608], ["Nb", 0.5825, 0.1636, 0.6572], ["Sc", 0.7101, 0.7656, 0.709], ["Nb", 0.5873, 0.9584, 0.7592], ["O", 0.7986, 0.5193, 0.908], ["Nb", 0.063, 0.8567, 0.7266], ["O", 0.2521, 0.6086, 0.7287], ["Sc", 0.3471, 0.3968, 0.8813], ["Nb", 0.7884, 0.1244, 0.8167], ["O", 0.639, 0.3115, 0.6287], ["Sc", 0.6837, 0.1843, 0.9357], ["Nb", 0.0259, 0.3732, 0.6506]]}, "structure_after_r2scan": {"lattice_angstrom": [[9.567, 5.524, 0.0], [-9.567, 5.524, 0.0], [0.0, 0.0, 47.587]], "sites_fractional": [["Ga", 0.9989, 0.4999, 0.5867], ["Ga", 0.1664, 0.8387, 0.5915], ["Ga", 0.9985, 0.9989, 0.5895], ["Ga", 0.1656, 0.3334, 0.5871], ["Ga", 0.3357, 0.6675, 0.5905], ["Ga", 0.3349, 0.1681, 0.5897], ["Ga", 0.4994, 0.4992, 0.591], ["Ga", 0.6656, 0.8363, 0.5904], ["Ga", 0.5007, 0.9997, 0.5893], ["Ga", 0.6643, 0.3307, 0.5897], ["Ga", 0.8282, 0.6615, 0.5917], ["Ga", 0.8358, 0.1707, 0.5885], ["N", 0.1684, 0.6716, 0.5775], ["N", 0.3348, 0.0014, 0.5765], ["N", 0.1655, 0.1646, 0.5762], ["N", 0.3338, 0.5001, 0.5762], ["N", 0.5012, 0.8352, 0.5759], ["N", 0.5004, 0.3337, 0.576], ["N", 0.6643, 0.6689, 0.5774], ["N", 0.833, 0.0013, 0.5763], ["N", 0.6675, 0.1665, 0.5761], ["N", 0.8302, 0.4974, 0.5759], ["N", 0.9959, 0.8304, 0.5774], ["N", 0.0006, 0.333, 0.5742], ["Ga", 0.168, 0.6685, 0.5357], ["Ga", 0.3336, 0.0002, 0.5354], ["Ga", 0.1666, 0.166, 0.535], ["Ga", 0.3343, 0.5006, 0.5352], ["Ga", 0.5006, 0.8337, 0.5352], ["Ga", 0.5001, 0.3336, 0.5353], ["Ga", 0.6663, 0.667, 0.5359], ["Ga", 0.833, 0.9998, 0.5352], ["Ga", 0.6666, 0.1669, 0.5351], ["Ga", 0.8321, 0.4997, 0.5351], ["Ga", 0.9991, 0.8322, 0.5358], ["Ga", 0.9999, 0.3329, 0.534], ["N", 0.0, 0.5, 0.5216], ["N", 0.1667, 0.8333, 0.5216], ["N", 0.0, 0.0, 0.5216], ["N", 0.1667, 0.3333, 0.5216], ["N", 0.3333, 0.6667, 0.5216], ["N", 0.3333, 0.1667, 0.5216], ["N", 0.5, 0.5, 0.5216], ["N", 0.6667, 0.8333, 0.5216], ["N", 0.5, 0.0, 0.5216], ["N", 0.6667, 0.3333, 0.5216], ["N", 0.8333, 0.6667, 0.5216], ["N", 0.8333, 0.1667, 0.5216], ["Ga", 0.0, 0.5, 0.4805], ["Ga", 0.1667, 0.8333, 0.4805], ["Ga", 0.0, 0.0, 0.4805], ["Ga", 0.1667, 0.3333, 0.4805], ["Ga", 0.3333, 0.6667, 0.4805], ["Ga", 0.3333, 0.1667, 0.4805], ["Ga", 0.5, 0.5, 0.4805], ["Ga", 0.6667, 0.8333, 0.4805], ["Ga", 0.5, 0.0, 0.4805], ["Ga", 0.6667, 0.3333, 0.4805], ["Ga", 0.8333, 0.6667, 0.4805], ["Ga", 0.8333, 0.1667, 0.4805], ["N", 0.1667, 0.6667, 0.467], ["N", 0.3333, 1.0, 0.467], ["N", 0.1667, 0.1667, 0.467], ["N", 0.3333, 0.5, 0.467], ["N", 0.5, 0.8333, 0.467], ["N", 0.5, 0.3333, 0.467], ["N", 0.6667, 0.6667, 0.467], ["N", 0.8333, 1.0, 0.467], ["N", 0.6667, 0.1667, 0.467], ["N", 0.8333, 0.5, 0.467], ["N", 0.0, 0.8333, 0.467], ["N", 1.0, 0.3333, 0.467], ["Ga", 0.1667, 0.6667, 0.4259], ["Ga", 0.3333, 1.0, 0.4259], ["Ga", 0.1667, 0.1667, 0.4259], ["Ga", 0.3333, 0.5, 0.4259], ["Ga", 0.5, 0.8333, 0.4259], ["Ga", 0.5, 0.3333, 0.4259], ["Ga", 0.6667, 0.6667, 0.4259], ["Ga", 0.8333, 1.0, 0.4259], ["Ga", 0.6667, 0.1667, 0.4259], ["Ga", 0.8333, 0.5, 0.4259], ["Ga", 0.0, 0.8333, 0.4259], ["Ga", 1.0, 0.3333, 0.4259], ["N", 0.0, 0.5, 0.4124], ["N", 0.1667, 0.8333, 0.4124], ["N", 0.0, 0.0, 0.4124], ["N", 0.1667, 0.3333, 0.4124], ["N", 0.3333, 0.6667, 0.4124], ["N", 0.3333, 0.1667, 0.4124], ["N", 0.5, 0.5, 0.4124], ["N", 0.6667, 0.8333, 0.4124], ["N", 0.5, 0.0, 0.4124], ["N", 0.6667, 0.3333, 0.4124], ["N", 0.8333, 0.6667, 0.4124], ["N", 0.8333, 0.1667, 0.4124], ["Ga", 0.0, 0.5, 0.3713], ["Ga", 0.1667, 0.8333, 0.3713], ["Ga", 0.0, 0.0, 0.3713], ["Ga", 0.1667, 0.3333, 0.3713], ["Ga", 0.3333, 0.6667, 0.3713], ["Ga", 0.3333, 0.1667, 0.3713], ["Ga", 0.5, 0.5, 0.3713], ["Ga", 0.6667, 0.8333, 0.3713], ["Ga", 0.5, 0.0, 0.3713], ["Ga", 0.6667, 0.3333, 0.3713], ["Ga", 0.8333, 0.6667, 0.3713], ["Ga", 0.8333, 0.1667, 0.3713], ["N", 0.1667, 0.6667, 0.3578], ["N", 0.3333, 1.0, 0.3578], ["N", 0.1667, 0.1667, 0.3578], ["N", 0.3333, 0.5, 0.3578], ["N", 0.5, 0.8333, 0.3578], ["N", 0.5, 0.3333, 0.3578], ["N", 0.6667, 0.6667, 0.3578], ["N", 0.8333, 1.0, 0.3578], ["N", 0.6667, 0.1667, 0.3578], ["N", 0.8333, 0.5, 0.3578], ["N", 0.0, 0.8333, 0.3578], ["N", 1.0, 0.3333, 0.3578], ["H", 0.3333, 1.0, 0.3364], ["H", 0.1667, 0.1667, 0.3364], ["H", 0.3333, 0.5, 0.3364], ["H", 0.5, 0.8333, 0.3364], ["H", 0.6667, 0.6667, 0.3364], ["H", 0.6667, 0.1667, 0.3364], ["H", 0.8333, 0.5, 0.3364], ["H", 0.0, 0.8333, 0.3364], ["H", 1.0, 0.3333, 0.3364], ["Ga", 0.0064, 0.4993, 0.0002], ["Ga", 0.167, 0.8328, 0.0023], ["Ga", 0.9968, 0.9964, 0.9999], ["Ga", 0.1655, 0.3323, 0.001], ["Ga", 0.3368, 0.6728, 0.0005], ["Ga", 0.3277, 0.1584, 0.0004], ["Ga", 0.498, 0.4955, 0.9985], ["Ga", 0.6658, 0.8305, 0.002], ["Ga", 0.5096, 0.0031, 0.0004], ["Ga", 0.6657, 0.3336, 0.9972], ["Ga", 0.8288, 0.6639, 0.9979], ["Ga", 0.8383, 0.1742, 0.9981], ["N", 0.1677, 0.667, 0.0144], ["N", 0.3383, 0.9984, 0.0135], ["N", 0.1631, 0.1633, 0.0138], ["N", 0.3342, 0.5019, 0.0125], ["N", 0.5033, 0.8357, 0.0149], ["N", 0.4978, 0.3275, 0.0126], ["N", 0.664, 0.6611, 0.0136], ["N", 0.8337, 0.0038, 0.0124], ["N", 0.6732, 0.1743, 0.0131], ["N", 0.8354, 0.4994, 0.0111], ["N", 0.9957, 0.8295, 0.0134], ["N", 0.0019, 0.3335, 0.0144], ["Ga", 0.1668, 0.6663, 0.0549], ["Ga", 0.3348, 0.0003, 0.0546], ["Ga", 0.166, 0.1661, 0.0546], ["Ga", 0.3341, 0.5006, 0.054], ["Ga", 0.5002, 0.8338, 0.0551], ["Ga", 0.5003, 0.3326, 0.0538], ["Ga", 0.6662, 0.6652, 0.0544], ["Ga", 0.8338, 0.0016, 0.054], ["Ga", 0.6682, 0.1686, 0.054], ["Ga", 0.8333, 0.4998, 0.0533], ["Ga", 0.9984, 0.8323, 0.0544], ["Ga", 0.9998, 0.333, 0.0548], ["N", 0.0, 0.5, 0.068], ["N", 0.1667, 0.8333, 0.068], ["N", 0.0, 0.0, 0.068], ["N", 0.1667, 0.3333, 0.068], ["N", 0.3333, 0.6667, 0.068], ["N", 0.3333, 0.1667, 0.068], ["N", 0.5, 0.5, 0.068], ["N", 0.6667, 0.8333, 0.068], ["N", 0.5, 0.0, 0.068], ["N", 0.6667, 0.3333, 0.068], ["N", 0.8333, 0.6667, 0.068], ["N", 0.8333, 0.1667, 0.068], ["Ga", 0.0, 0.5, 0.1092], ["Ga", 0.1667, 0.8333, 0.1092], ["Ga", 0.0, 0.0, 0.1092], ["Ga", 0.1667, 0.3333, 0.1092], ["Ga", 0.3333, 0.6667, 0.1092], ["Ga", 0.3333, 0.1667, 0.1092], ["Ga", 0.5, 0.5, 0.1092], ["Ga", 0.6667, 0.8333, 0.1092], ["Ga", 0.5, 0.0, 0.1092], ["Ga", 0.6667, 0.3333, 0.1092], ["Ga", 0.8333, 0.6667, 0.1092], ["Ga", 0.8333, 0.1667, 0.1092], ["N", 0.1667, 0.6667, 0.1226], ["N", 0.3333, 1.0, 0.1226], ["N", 0.1667, 0.1667, 0.1226], ["N", 0.3333, 0.5, 0.1226], ["N", 0.5, 0.8333, 0.1226], ["N", 0.5, 0.3333, 0.1226], ["N", 0.6667, 0.6667, 0.1226], ["N", 0.8333, 1.0, 0.1226], ["N", 0.6667, 0.1667, 0.1226], ["N", 0.8333, 0.5, 0.1226], ["N", 0.0, 0.8333, 0.1226], ["N", 1.0, 0.3333, 0.1226], ["Ga", 0.1667, 0.6667, 0.1637], ["Ga", 0.3333, 1.0, 0.1637], ["Ga", 0.1667, 0.1667, 0.1637], ["Ga", 0.3333, 0.5, 0.1637], ["Ga", 0.5, 0.8333, 0.1637], ["Ga", 0.5, 0.3333, 0.1637], ["Ga", 0.6667, 0.6667, 0.1637], ["Ga", 0.8333, 1.0, 0.1637], ["Ga", 0.6667, 0.1667, 0.1637], ["Ga", 0.8333, 0.5, 0.1637], ["Ga", 0.0, 0.8333, 0.1637], ["Ga", 1.0, 0.3333, 0.1637], ["N", 0.0, 0.5, 0.1772], ["N", 0.1667, 0.8333, 0.1772], ["N", 0.0, 0.0, 0.1772], ["N", 0.1667, 0.3333, 0.1772], ["N", 0.3333, 0.6667, 0.1772], ["N", 0.3333, 0.1667, 0.1772], ["N", 0.5, 0.5, 0.1772], ["N", 0.6667, 0.8333, 0.1772], ["N", 0.5, 0.0, 0.1772], ["N", 0.6667, 0.3333, 0.1772], ["N", 0.8333, 0.6667, 0.1772], ["N", 0.8333, 0.1667, 0.1772], ["Ga", 0.0, 0.5, 0.2183], ["Ga", 0.1667, 0.8333, 0.2183], ["Ga", 0.0, 0.0, 0.2183], ["Ga", 0.1667, 0.3333, 0.2183], ["Ga", 0.3333, 0.6667, 0.2183], ["Ga", 0.3333, 0.1667, 0.2183], ["Ga", 0.5, 0.5, 0.2183], ["Ga", 0.6667, 0.8333, 0.2183], ["Ga", 0.5, 0.0, 0.2183], ["Ga", 0.6667, 0.3333, 0.2183], ["Ga", 0.8333, 0.6667, 0.2183], ["Ga", 0.8333, 0.1667, 0.2183], ["N", 0.1667, 0.6667, 0.2318], ["N", 0.3333, 1.0, 0.2318], ["N", 0.1667, 0.1667, 0.2318], ["N", 0.3333, 0.5, 0.2318], ["N", 0.5, 0.8333, 0.2318], ["N", 0.5, 0.3333, 0.2318], ["N", 0.6667, 0.6667, 0.2318], ["N", 0.8333, 1.0, 0.2318], ["N", 0.6667, 0.1667, 0.2318], ["N", 0.8333, 0.5, 0.2318], ["N", 0.0, 0.8333, 0.2318], ["N", 1.0, 0.3333, 0.2318], ["H", 0.3333, 1.0, 0.2532], ["H", 0.1667, 0.1667, 0.2532], ["H", 0.3333, 0.5, 0.2532], ["H", 0.5, 0.8333, 0.2532], ["H", 0.6667, 0.6667, 0.2532], ["H", 0.6667, 0.1667, 0.2532], ["H", 0.8333, 0.5, 0.2532], ["H", 0.0, 0.8333, 0.2532], ["H", 1.0, 0.3333, 0.2532], ["O", 0.3741, 0.6814, 0.6275], ["O", 0.9081, 0.7952, 0.7319], ["O", 0.8291, 0.924, 0.6844], ["O", 0.9768, 0.0027, 0.6289], ["O", 0.652, 0.1461, 0.8468], ["O", 0.6474, 0.2381, 0.8935], ["Sc", 0.6569, 0.4802, 0.652], ["Nb", 0.6603, 0.4965, 0.9317], ["O", 0.8548, 0.1843, 0.6283], ["Sc", 0.3128, 0.3313, 0.6509], ["O", 0.7084, 0.8951, 0.7347], ["O", 0.7875, 0.6459, 0.9593], ["Nb", 0.0463, 0.3643, 0.9343], ["O", 0.2126, 0.2092, 0.7858], ["O", 0.6572, 0.8157, 0.9637], ["O", 0.5182, 0.0047, 0.6286], ["O", 0.1194, 0.3641, 0.8282], ["Nb", 0.7864, 0.8319, 0.9327], ["O", 0.1697, 0.6298, 0.857], ["Sc", 0.8477, 0.3396, 0.7594], ["O", 0.6681, 0.0461, 0.6755], ["O", 0.9475, 0.1037, 0.8043], ["O", 0.9449, 0.1917, 0.675], ["Nb", 0.8115, 0.2733, 0.8726], ["O", 0.9556, 0.8863, 0.9112], ["Nb", 0.8402, 0.4714, 0.7042], ["O", 0.2103, 0.0994, 0.9122], ["O", 0.8679, 0.2264, 0.9597], ["O", 0.6804, 0.8754, 0.6304], ["O", 0.5057, 0.0016, 0.9121], ["Nb", 0.1638, 0.1841, 0.7478], ["O", 0.4813, 0.4514, 0.9609], ["O", 0.307, 0.7588, 0.6794], ["O", 0.3527, 0.724, 0.9633], ["O", 0.4713, 0.8767, 0.8591], ["O", 0.1326, 0.8843, 0.6885], ["O", 0.1361, 0.8124, 0.9114], ["O", 0.6898, 0.1215, 0.7483], ["O", 0.9979, 0.463, 0.6241], ["O", 0.1859, 0.0346, 0.7368], ["Sc", 0.9925, 0.6246, 0.884], ["Nb", 0.4261, 0.5179, 0.709], ["O", 0.4212, 0.0863, 0.6732], ["O", 0.8811, 0.2587, 0.9089], ["O", 0.7027, 0.3261, 0.68], ["Sc", 0.5223, 0.8568, 0.9391], ["O", 0.0802, 0.5219, 0.9119], ["Nb", 0.3469, 0.6961, 0.8718], ["O", 0.5261, 0.6915, 0.6871], ["O", 0.7786, 0.4542, 0.7405], ["O", 0.3223, 0.3008, 0.8441], ["O", 0.4616, 0.4152, 0.6829], ["O", 0.2151, 0.458, 0.6754], ["Nb", 0.1821, 0.5959, 0.6946], ["Sc", 0.8308, 0.1164, 0.7124], ["O", 0.5683, 0.0253, 0.9634], ["Sc", 0.1888, 0.6921, 0.9389], ["Nb", 0.2333, 0.0195, 0.6584], ["O", 0.2715, 0.1191, 0.9629], ["Nb", 0.8444, 0.0128, 0.6505], ["O", 0.9089, 0.4453, 0.855], ["O", 0.5717, 0.5843, 0.7322], ["O", 0.3309, 0.0348, 0.8673], ["O", 0.7928, 0.6164, 0.6283], ["O", 0.077, 0.0633, 0.8476], ["O", 0.048, 0.6374, 0.7156], ["Nb", 0.4972, 0.0507, 0.8751], ["O", 0.6647, 0.3375, 0.9566], ["Sc", 0.31, 0.2941, 0.9403], ["O", 0.8385, 0.2827, 0.8015], ["O", 0.9965, 0.479, 0.676], ["O", 0.286, 0.3471, 0.7298], ["O", 0.6548, 0.9541, 0.7989], ["O", 0.3217, 0.1733, 0.6283], ["O", 0.0069, 0.764, 0.8598], ["O", 0.6598, 0.6609, 0.9159], ["O", 0.1569, 0.8301, 0.9636], ["Nb", 0.1561, 0.215, 0.8246], ["O", 0.1988, 0.3561, 0.9108], ["O", 0.7733, 0.5899, 0.6899], ["O", 0.4133, 0.5768, 0.8662], ["O", 0.9873, 0.1452, 0.7394], ["O", 0.1769, 0.8874, 0.629], ["Sc", 0.4877, 0.8044, 0.6552], ["O", 0.0625, 0.5063, 0.9627], ["Nb", 0.1227, 0.9522, 0.9375], ["Sc", 0.1126, 0.9471, 0.8751], ["O", 0.4795, 0.3797, 0.9103], ["O", 0.8776, 0.1607, 0.8557], ["O", 0.4225, 0.8221, 0.7563], ["O", 0.1565, 0.3183, 0.962], ["O", 0.4898, 0.4672, 0.6291], ["Nb", 0.2189, 0.6644, 0.7652], ["O", 0.1613, 0.7951, 0.7599], ["O", 0.2577, 0.6604, 0.8016], ["O", 0.1894, 0.1474, 0.6726], ["O", 0.8915, 0.3215, 0.7199], ["O", 0.0423, 0.4988, 0.7734], ["Sc", 0.0692, 0.5022, 0.8211], ["O", 0.7171, 0.9336, 0.9168], ["O", 0.1569, 0.332, 0.6268], ["O", 0.3541, 0.7264, 0.9099], ["O", 0.9718, 0.9535, 0.9609], ["Nb", 0.5953, 0.1487, 0.6568], ["Sc", 0.7299, 0.7485, 0.7094], ["Nb", 0.6104, 0.9383, 0.7604], ["O", 0.8011, 0.5177, 0.9082], ["Nb", 0.0841, 0.8384, 0.7263], ["O", 0.2678, 0.5838, 0.729], ["Sc", 0.3523, 0.39, 0.8813], ["Nb", 0.8046, 0.1174, 0.8179], ["O", 0.638, 0.2984, 0.6287], ["Sc", 0.6872, 0.1841, 0.9361], ["Nb", 0.0239, 0.355, 0.6496]]}, "definitions": "The barrier for holes is the channel's valence edge less the insulator's, and that for electrons is the insulator's conduction edge less the channel's. By our own rule, the glass's valence edge passes over one filled level for every 20 anions, which in oxides usually puts it 0.2 to 0.7 eV under the highest, and with nitrogen can put it further. Its conduction edge passes over up to as many empty levels that are spread over fewer than ten atoms.", "run_times": ["r²SCAN and HSE06 on the channel's crystal (4 atoms): 11 s on 16 vCPUs (Intel Xeon).", "melt, quench and vibrations of the glass with PET-MAD, 6 runs (99 atoms): 2,027 to 2,210 s each on 4 vCPUs (AMD EPYC).", "r²SCAN relaxation of the glass in the DFT code, 6 runs (99 atoms): 274 to 519 s each on 16 vCPUs (AMD EPYC, Intel Xeon).", "levels of the glass in the DFT code, once with HSE06 and twice with dielectric-dependent PBE0, 6 runs (99 atoms): 221 to 609 s each on 16 vCPUs (AMD EPYC, Intel Xeon).", "melt and quench of the insulator on the channel with PET-MAD, 10 runs (282 atoms): 1,311 to 2,755 s each on 16 vCPUs (AMD EPYC).", "r²SCAN relaxation of the stack in the DFT code, 10 runs (372 atoms): 383 to 1,367 s each on 16 vCPUs (AMD EPYC, Intel Xeon)."]}